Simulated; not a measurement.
{"formula": "YPd2In", "space_group": "Fm-3m", "property": "vacancy", "of": {"defect": "Y vacancy", "charge": 0}, "method": {"name": "r²SCAN supercell, relaxed in a fixed cell", "program": "dft", "known_error": "In 25 pure metals the vacancy's energy was 0.3 eV from the measured one on average and up to 1.1 eV off; no alloy or metallic compound was checked, and of magnetic compounds only two oxides, whose O vacancies were 0.3 and 0.9 eV too high."}, "notes": ["It is in a supercell of 48 atoms that repeats every 9.5 Å.", "In the compound the chemical potential of Y is at most its element's, and wherever it is lower, the vacancy costs less by as much.", "The remaining notes are on the crystal's structure and ground state.", "A real form can lie above another if it is made at high pressure or temperature. DFT can also misrank two forms, as r²SCAN puts rutile above anatase, and hcp Co above bcc."], "caution": "Some of these results are doubtful; see the notes after them.", "structure": {"cell": {"a": 6.751}, "sites": [["Y", "4a", 0, 0, 0], ["Pd", "8c", 0.25, 0.25, 0.25], ["In", "4b", 0.5, 0.5, 0.5]], "relaxed_in": "r²SCAN", "starting_structure": "a calculated one from the Materials Project"}, "values": {"formation_energy_with_its_atom_put_in_its_element_eV": 2.64, "the_same_with_no_atom_moved_eV": 3.77, "element_as": "hcp Y (space group P6_3/mmc, ferromagnetic in r²SCAN, unlike the real metal; the moments lower that metal by about 40 meV per Y atom)", "change_of_net_moment_muB": 0.0}, "ground_state": {"method": "r²SCAN", "program": "dft", "energy_above_hull_meV_per_atom": 10, "magnetic_order": "none"}, "notes_on_the_results": {"notes": ["The energy with no atom moved is rough, since it adds the gain by relaxing as found on the relaxation's coarser k-points.", "Relaxing moves the nearest atoms: 8 Pd by between 1.10 Å inwards and 0.03 Å outwards; 6 In by 0.06 Å outwards on average. The distances that shorten by 0.4 Å or more, to under 3.6 Å, are 12 Pd–Pd from 3.38 to 2.91 Å, 2 Pd–Pd from 4.77 to 2.91 Å and 4 Pd–Pd from 4.77 to 3.03 Å.", "The final run's finer k-points raised the vacancy's energy by 0.25 eV, which is included. One In lies 7.5 Å away, about as far as the supercell reaches, yet its bond to one Y, which is 4.8 Å from the defect, goes from 3.38 to 3.54 Å. So the distortion may be that of the defect and its copies together, and a lone one's may differ. A learned potential (PET-OMat) gave DFT its first guess. It also pushed the atoms around this vacancy to look for other minima, and the lowest that it reached in that way led DFT to the form that counts. Such a search can miss a still lower one. Also relaxed: the same site from its first guess, 0.47 eV higher (its largest move is Pd's 0.84 Å and its shortest new contact is Pd–Pd at 2.70 Å). That comparison is only on the relaxation's coarser k-points.", "The remaining notes are on the crystal's structure and ground state.", "The crystal lies 10 meV per atom above another structure of this formula, one built by analogy in space group P6_3/mmc."]}, "run_times": {"this_property": ["The learned potential PET-OMat, relaxations of a supercell with a vacancy (47 atoms, 1 defect position): 29 s on 16 vCPUs (Intel Xeon).", "r²SCAN relaxation in a fixed cell, 4 runs (18 k-points): from 26 s (47 atoms, 5 steps) to 52 s (47 atoms, 9 steps) on 16 vCPUs (Intel Xeon), summing to 2.8 min.", "r²SCAN single point, 8 runs (47 atoms): from 15 s (18 k-points) to 2.8 min (144 k-points) on 16 vCPUs (Intel Xeon), summing to 6.9 min.", "r²SCAN single point, 2 runs (4 atoms): 5 s (6×6×6 k-mesh) and 7 s (12×12×12 k-mesh) on 4 vCPUs (Intel Xeon).", "Together these used 2.7 vCPU-hours.", "Its runs, timed or not, include those on the perfect crystal, but not any shared ones behind its element's energy."]}}